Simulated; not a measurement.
{"formula": "Fr4CaMg3F12", "space_group": "R-3m", "property": "spin–orbit splittings at the band edges", "method": {"name": "r²SCAN with spin–orbit coupling", "program": "dft", "known_error": "In our tests on 11 semiconductors with no atom heavier than tellurium, r²SCAN's split-off energies were typically 5% under the measured ones (in Carrier and Wei, arXiv:cond-mat/0403409), while its gaps are usually too narrow, and its spin splittings have had only one test against measurement (Sakano et al., arXiv:1205.3005)."}, "notes": ["The bands, and so the gap, were made self-consistent with spin–orbit coupling, with no atom moved.", "The crystal has an inversion, which with time reversal keeps every level twofold, so no band's spins are split.", "The remaining notes are on the crystal's structure and ground state.", "Nearly all the compounds of Fr from which the hull is built are copies of like elements' compounds, so a missing competing phase is likelier than usual.", "The gap of a halide in r²SCAN is typically 25 to 35% too narrow, by our tests.", "With spin–orbit coupling a gap in r²SCAN is usually too narrow, so it needn't be nearer the real one than the gap without."], "values": {"r²SCAN_gap_without_the_coupling_eV": 7.33, "r²SCAN_gap_with_the_coupling_eV": 7.05, "valence_top_at": "Γ", "conduction_bottom_at": "Γ", "valence_spin_splitting_meV": 0, "valence_spin_splitting_coefficient_α_eV_Å": 0, "conduction_spin_splitting_meV": 0, "conduction_spin_splitting_coefficient_α_eV_Å": 0}, "structure": {"cell": {"a": 6.338, "c": 30.022}, "sites": [["Fr", "6c", 0, 0, 0.1314], ["Fr", "6c", 0, 0, 0.2833], ["Ca", "3a", 0, 0, 0], ["Mg", "3b", 0, 0, 0.5], ["Mg", "6c", 0, 0, 0.4087], ["F", "18h", 0.1355, 0.8645, 0.4563], ["F", "18h", 0.1569, 0.8431, 0.6249]], "relaxed_in": "r²SCAN", "starting_structure": "a guess, made by putting other elements into another crystal's structure, with its cell estimated from like compounds, by learned potentials and a fit to DFT's volumes"}, "ground_state": {"method": "r²SCAN", "program": "dft", "energy_above_hull_meV_per_atom": 0, "magnetic_order": "none"}, "notes_on_the_results": {"notes": ["Without the coupling, neither edge is a threefold level that lies clear of the other bands, so no split-off energy is given."]}, "run_times": {"this_property": ["r²SCAN+SOC single point with band energies (20 atoms, 32 k-points, with a search for the band edges over many further k-points): 1.9 min on 16 vCPUs (AMD EPYC)."]}}